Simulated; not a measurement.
{"formula": "V2MoGe", "space_group": "P4_2/mmc", "property": "optical response and colour of a metal", "method": {"name": "r²SCAN", "program": "dft", "known_error": "In our tests on 21 metals, its reflectance near 633 nm missed the measured one by 4 percentage points in the median, but by 19 to 28 in copper, TiN and AuAl₂, and in an earlier test by 38 in VN."}, "notes": ["The spectrum is that of independent particles, without local fields or spin–orbit coupling. The free electrons' damping isn't calculated, but taken as 0.1 eV. The transitions between bands are smeared by 0.1 eV, and their lifetimes, which would smooth peaks and dips, are left out.", "A reflectance is a flat surface's at normal incidence, and the colour is that of its mirror reflection in daylight. They and ε are means over polarisations. The film is free-standing and has that mean ε, and the sunlight is AM1.5G. The sphere is far smaller than the wavelength, and a value for a range is a mean over photon energy. The dip is the lowest clear local minimum from 390 to 750 nm, and its place is only rough.", "The lowest plasmon is taken as the first energy at which ε₁ rises through zero with an ε₂ under 2, or under 5 if that zero is sharp. The strongest peak of energy loss can lie far higher. Over 8 eV ε₁ often grazes zero, so the plasmon can be many eV wide, and another zero could have counted. Its energy hasn't been tested against measurement."], "structure": {"cell": {"a": 4.765, "c": 4.893}, "sites": [["V", "4j", 0.2497, 0, 0], ["Mo", "2f", 0.5, 0.5, 0.25], ["Ge", "2c", 0, 0.5, 0]], "relaxed_in": "r²SCAN", "starting_structure": "a calculated one from the Open Quantum Materials Database"}, "values": {"unscreened_plasma_energy_of_free_electrons_eV": 2.41, "least_unscreened_plasma_energy_over_polarisations_eV": 2.3, "polarisation_of_plasmon_and_onset": "along c", "lowest_plasmon_eV": 20.9, "interband_onset_eV": null, "reflectance_percent": {"450 nm": 58, "550 nm": 61, "633 nm": 61, "650 nm": 60}, "permittivity_at_633_nm": {"ε1": 4.7, "ε2": 36}, "dip_in_reflectance": {"wavelength_nm": 420, "reflectance_percent": 57}, "interband_ε2": {"0.5 eV": 93, "0.75 eV": 62, "1 eV": 50, "1.25 eV": 47, "1.5 eV": 40, "2 eV": 35, "3 eV": 24, "5 eV": 9.4}, "colour_CIELAB": {"L*": 82, "a*": -1, "b*": 2, "C*": 3}, "sunlight_absorbed_by_an_opaque_piece_percent": 38, "daylight_through_a_10_nm_film_percent": 13, "width_of_hyperbolic_range_eV": 0.0, "absorption_of_a_small_sphere_in_water_um2_per_um3": {"400 to 700 nm": 9.3, "700 to 1350 nm": 3.2}, "mean_interband_ε2_from_800_to_2500_nm": 55}, "ground_state": {"method": "r²SCAN", "program": "dft", "energy_above_hull_meV_per_atom": 20, "magnetic_order": "none"}, "notes_on_the_results": {"notes": ["The free electrons' plasma energy is 2.41 eV (2.3 across c and 2.6 along c). The plasmon is given for light polarised along c, where the crystal conducts best. That polarisation's ε₁ first rises through zero at 0.59 eV, but with an ε₂ of 61 that is too damped to count as a plasmon. The lowest zero that is sharp, or has little loss, is the plasmon at 20.90 eV.", "For light polarised along c, the ε₂ of the transitions between bands is already over 1 at 0.3 eV, the lowest energy that is looked at, so no onset is given. A clear window, in which it stays under 1 just above the plasmon, is looked for only where the plasmon lies under 5 eV.", "The absorption of a small sphere of it in water has no strong, clear peak between 0.5 and 5 eV, but rises to 57 μm² per μm³ by 5 eV. The sphere's plasmon needs ε₁ near −3.5 and a small ε₂.", "From 0.3 eV, the lowest energy that is looked at, to 0.58 eV, ε₁ is negative for one polarisation and positive for another, and that is the widest of several such stretches. But to count as hyperbolic it has to be larger in size than ε₂ in both, and no such range is 0.05 eV wide. Within that stretch it comes nearest at 0.39 eV, where ε is 28 + 130i across c and −24 + 113i along c."]}, "run_times": {"this_property": ["r²SCAN single point with independent-particle optics (8 atoms, 588 k-points, 294-point k-mesh for the optics, 121 bands, k·p interpolation between the k-points): 76 s on 4 vCPUs (AMD EPYC)."]}}